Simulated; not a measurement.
{"film": "amorphous sp²-bonded BN", "guest": "Sn", "charge": "+1", "method": "Plane-wave PAW DFT in our DFT code, at Γ, in fixed periodic cells with one added atom of the guest. Many starts were proposed by a learned potential, and r²SCAN found every structure here, with a cutoff of 330 eV, coarse grids and a held total spin. Energies are single points at those structures, with a free spin and the program's search for lower electronic states, in r²SCAN, r²SCAN+rVV10 and PBEsol at 570 eV, and in HSE06 and DD-PBE0 at 510 eV. (The cutoffs are smooth, and the program's warnings quote their upper ends, 10% higher.) Another method may prefer another site, spin or path than r²SCAN's. DD-PBE0 is PBE0 with 1/ε∞ of exact exchange, here 0.27. A full shell with a wide gap was tested for a magnetic state only in r²SCAN. There is no spin–orbit coupling, and no thermal or zero-point term. A cell's highest filled and lowest empty Kohn–Sham levels are given where they lie at the guest, shifted for its images, which can put them outside the gap.", "cells": "The film is modelled by 5 periodic cells, with no surface, which were chosen from 12 for a low energy and a wide gap. Each was built from chosen groups, with no dangling bond, by Wooten, Winer and Weaire's bond switching on our own rough springs, at a chosen 2.1 g/cm³, so its chemistry is assumed, and a deposited film has more defects. The learned potential PET-MAD-S 1.6 then relaxed each, with or without a brief anneal, and kept whichever of 20 or more local disturbances lowered it, and r²SCAN+rVV10 relaxed it to zero stress. This record uses 3 of them.", "check_against_measurements": "This film and charge haven't been checked. In the method's main check, which it missed, singly charged ions' barriers in SiO₂ and As₂Se₃ were about a quarter too low. Six looser comparisons were from 56% too low to 31% too high, and four disputed or doubtful measurements were missed by factors of 2 to 9.", "known_errors": "Cells' barriers scatter by a median 21% of their mean. A missed chain leaves a barrier too high, and a missed site too low. Searched twice as hard from another seed, 11 barriers under 2.8 eV moved by a mean of 7% (37% at worst). Higher ones are usually too high: 11 moved by a mean of 12% (39% at worst), mostly downwards. The RPA, at r²SCAN's structures, differed from 113 full shells' barriers by a mean of 4%, and VASP's r²SCAN from 14 barriers by 1%. In cells four times as large, 9 barriers at charge +1 moved by a mean of 1.4%, and 3 other saddles weren't found again. Real films have rarer and deeper traps, and other defects, than a few small cells do.", "film_alone": {"atoms_in_a_cell": {"B": 66, "N": 66}, "density_g_per_cm3": 2.14, "r²SCAN_permittivity_at_Γ_as_a_median_of_three_cells": {"static": 5.74, "optical": 3.69}, "gap_at_Γ_eV": {"r²SCAN": 2.53, "r²SCAN+rVV10": 2.5, "PBEsol": 1.99, "HSE06": 3.39, "DD-PBE0": 4.33}, "flaws_summed_over_these_cells": {"B with 4 bonds": 2}}, "definitions": "A cell's barrier is the highest top on the lowest chain of hops found that takes the guest from its lowest site to a site at least 10 Å away, and counts from the lowest site. The search, in r²SCAN, pulled the guest from the low sites in many directions, ran elastic bands between some of them, converged the saddles that mattered, and relaxed to both sides of each. The other methods were run only at the first site and r²SCAN's one or two highest tops, so they can miss their own highest. It's that atom's own barrier, with no field and no other defect. The charge is the whole cell's, and the barrier has no correction for its images. The film's strain energy is that of its atoms as they stand, with the guest taken away, over the untouched film. Its lasting change compares the last site with the first, each emptied and relaxed. Two of the film's atoms count as bonded up to 0.33 Å over their covalent radii's sum, unless both are Si, Ge, B or P and they share two or more N, O or C neighbours. A bond is listed as broken or made only if their distance also changes by over 0.5 Å, and a metal's contacts with metals, Si or Ge aren't listed.", "this_charge's_mean_energy_over_the_stablest_at_mid-gap_eV": {"HSE06": 0.24}, "methods_spread_percent_of_r²SCAN's": 13, "methods_agree_on_the_cells'_order": false, "rates": {"about": "log₁₀ of the rate a second of such a move, from each method's mean barrier, with an assumed prefactor of 10¹³ a second, no field, and the film and the charge unchanged. An error of 0.2 eV is 1.5 powers of ten at 400 °C.", "100 °C": {"r²SCAN": -32.1, "r²SCAN+rVV10": -32.7, "PBEsol": -27.0, "HSE06": -30.1, "DD-PBE0": -30.6, "r²SCAN's_slowest_and_fastest_cells": [-44.3, -26.0]}, "400 °C": {"r²SCAN": -12.0, "r²SCAN+rVV10": -12.3, "PBEsol": -9.2, "HSE06": -10.9, "DD-PBE0": -11.2, "r²SCAN's_slowest_and_fastest_cells": [-18.8, -8.6]}}, "by_cell": {"cell 1": {"search": "4 paths that a learned potential proposed, 195 pulls (7 of them drawing together atoms of the film that had lost a bond) and 13 bands met 68 sites and 9 converged saddles, in 11,764 force calls, of which the last 7,425 gained little or nothing.", "r²SCAN": {"lowest_site": {"film's_bonds_changed": {"broken": {"B–N": 1}, "made": {"B–N": 1}}, "neighbours_Å": "N 2.12, N 2.28", "guest's_Bader_charge_e": 0.95, "cell's_moment_μB": 1.0, "guest's_Hirshfeld_moment_μB": 0.36, "film's_strain_energy_eV": 1.56, "atoms_within_3.6_Å_of_the_guest_xyz": "N -1.84 -0.86 0.62; N -1.11 1.52 -1.28; B -0.01 2.19 1.81; B -1.65 -2.27 0.74; B -0.34 1.34 -2.58; B 0.08 -1.28 -2.72; B -0.90 2.89 -0.65; N -0.84 -2.98 -0.25; B -3.12 -0.68 0.03; B 2.46 -0.93 1.82; N -0.46 3.12 0.69; B -2.64 1.36 -1.33; N -0.10 0.11 -3.30; N 2.70 -1.82 0.67; N -0.92 1.54 2.85; N 2.88 0.45 1.80; N -1.18 -2.03 -2.54; N -3.27 0.05 -1.21"}, "highest_top": {"distance_from_the_lowest_site_Å": 4.0, "film's_bonds_changed_since_then": {"broken": {"B–N": 2}, "made": {"B–N": 2}}, "neighbours_Å": "N 2.04, B 2.21, N 2.39, B 2.39", "guest's_Bader_charge_e": 1.14, "cell's_moment_μB": 1.0, "guest's_Hirshfeld_moment_μB": 0.28, "lowest_empty_level": {"over_the_film's_valence_edge_eV": 0.5, "share_on_the_guest": 0.25}, "film's_strain_energy_eV": 4.03, "atoms_within_3.6_Å_of_the_guest_xyz": "N -1.83 -0.88 0.19; B 0.03 0.99 -1.98; N -0.05 -2.07 1.18; B 1.00 0.18 2.16; B -1.12 -2.15 0.10; N 0.79 2.04 -1.40; B 2.11 1.44 -1.24; N 1.93 -0.92 1.93; B -2.90 -0.06 -0.19; B 1.42 -2.14 1.37; N 1.39 1.56 2.07; B -0.70 -1.46 2.47; N -0.20 -0.19 2.94; N -2.77 1.37 -0.70; N 2.81 1.52 -0.01; B 2.16 2.22 1.09; N -0.88 0.96 -3.04; N -1.06 -2.94 -1.11; N 2.58 0.64 -2.33; B 0.34 -3.18 -1.65"}, "hops": [{"top_eV": 1.5, "neighbours_at_the_top_Å": "N 2.18, N 2.26, B 2.77", "next_site_eV": 0.72, "neighbours_there_Å": "N 2.30, N 2.33", "guest_moves_Å": 0.2, "film's_largest_move_Å": 1.6}, {"top_eV": 1.63, "neighbours_at_the_top_Å": "N 2.52", "next_site_eV": 1.32, "neighbours_there_Å": "N 2.43, N 2.45, B 2.47", "guest_moves_Å": 3.6, "film's_largest_move_Å": 0.3}, {"top_eV": 2.21, "top_is": "the highest point of a pull or a band, as no saddle converged", "neighbours_at_the_top_Å": "N 2.35, N 2.46, B 2.79", "next_site_eV": 1.78, "neighbours_there_Å": "N 2.38, N 2.45, N 2.55", "guest_moves_Å": 2.2, "film's_largest_move_Å": 0.2}, {"top_eV": 2.32, "neighbours_at_the_top_Å": "N 2.27, N 2.49, N 2.50, N 2.68", "next_site_eV": 1.95, "neighbours_there_Å": "N 2.17, N 2.49, N 2.52, N 2.68", "guest_moves_Å": 0.6, "film's_largest_move_Å": 1.5}, {"top_eV": 4.25, "neighbours_at_the_top_Å": "N 2.04, B 2.21, N 2.39, B 2.39", "next_site_eV": 3.28, "neighbours_there_Å": "N 2.15, B 2.41, N 2.48", "guest_moves_Å": 2.9, "film's_largest_move_Å": 0.5, "lesser_sites_passed": 2}, {"top_eV": 4.12, "neighbours_at_the_top_Å": "N 2.41, B 2.44, B 2.56, B 2.61, B 2.76", "next_site_eV": 1.79, "neighbours_there_Å": "N 2.25, N 2.47, N 2.56", "guest_moves_Å": 6.5, "film's_largest_move_Å": 1.8, "lesser_sites_passed": 4}], "film's_bonds_changed_at_the_end": {"broken": {"B–N": 2}, "made": {"B–N": 2}}, "lasting_change_in_the_film_eV": -0.74}}, "cell 2": {"search": "3 paths that a learned potential proposed, 367 pulls (4 of them drawing together atoms of the film that had lost a bond) and 14 bands met 63 sites and 19 converged saddles, in 16,326 force calls, of which the last 7,161 gained little or nothing.", "r²SCAN": {"lowest_site": {"film's_bonds_changed": {"broken": {"B–N": 2}, "made": {"B–N": 2}}, "neighbours_Å": "N 2.18, N 2.49", "guest's_Bader_charge_e": 0.8, "cell's_moment_μB": 1.0, "guest's_Hirshfeld_moment_μB": 0.52, "highest_filled_level": {"over_the_film's_valence_edge_eV": 1.49, "share_on_the_guest": 0.47}, "film's_strain_energy_eV": -2.16, "atoms_within_3.6_Å_of_the_guest_xyz": "N -0.55 -1.99 0.70; N -0.56 0.71 2.32; B -1.58 1.49 1.61; N 0.71 -0.45 -2.80; N 1.64 -2.42 -0.17; B 0.60 -2.78 0.79; B -0.14 -1.64 -2.74; B 0.03 0.77 -3.19; N -2.83 0.73 1.49; B 2.17 -0.41 -2.49; B -1.73 -2.65 1.02; B 0.60 0.83 3.18; B -2.70 -0.69 1.85; B 1.68 -2.47 -1.57; N -1.39 0.85 -2.96; B 1.86 2.31 1.70; B -0.90 -0.35 3.28; N 3.19 -0.76 1.11; N -1.38 2.89 1.38; B 2.83 -1.99 0.52; B 3.42 0.56 0.51; B -2.19 -0.31 -2.73"}, "highest_top": {"distance_from_the_lowest_site_Å": 5.7, "film's_bonds_changed_since_then": {"made": {"B–N": 1}}, "neighbours_Å": "N 2.38, B 2.42, B 2.58, B 2.62, N 2.66", "guest's_Bader_charge_e": 0.89, "cell's_moment_μB": 1.0, "guest's_Hirshfeld_moment_μB": 0.4, "highest_filled_level": {"over_the_film's_valence_edge_eV": 0.42, "share_on_the_guest": 0.32}, "lowest_empty_level": {"over_the_film's_valence_edge_eV": 1.37, "share_on_the_guest": 0.42}, "film's_strain_energy_eV": -2.16, "atoms_within_3.6_Å_of_the_guest_xyz": "N -0.21 0.06 2.37; B 1.11 -0.76 2.02; B -0.22 1.60 2.01; B 1.58 -0.92 -1.88; N 0.56 -1.99 -1.68; B -0.26 0.45 -2.91; N 1.15 0.14 -2.76; N 0.95 -2.22 1.82; B -2.27 -0.79 -1.84; N -2.88 0.24 -1.03; N 1.09 2.08 2.04; B -3.09 -0.13 0.37; N -1.70 2.46 -0.91; N -1.19 -0.66 -2.84; N 2.40 -0.15 2.22; N 2.85 -1.01 -1.28; B -0.64 2.70 -1.79; N -1.28 2.60 1.60; B -0.30 -1.82 -2.83; N -3.01 -1.49 0.73; B -1.06 -0.84 3.20; B 2.33 1.30 2.25; N -0.57 1.85 -2.97; B 0.98 -3.23 -1.08; B -2.96 1.70 -1.13"}, "hops": [{"top_eV": 1.92, "top_is": "the highest point of a pull or a band, as no saddle converged", "neighbours_at_the_top_Å": "N 2.21, N 2.43, N 2.58, B 2.72", "next_site_eV": 0.71, "neighbours_there_Å": "N 2.31, N 2.39", "guest_moves_Å": 0.1, "film's_largest_move_Å": 0.8}, {"top_eV": 2.88, "neighbours_at_the_top_Å": "N 2.38, B 2.42, B 2.58, B 2.62, N 2.66", "next_site_eV": 1.78, "neighbours_there_Å": "N 2.29, N 2.31, B 2.45, B 2.56, N 2.61", "guest_moves_Å": 9.9, "film's_largest_move_Å": 0.3, "lesser_sites_passed": 2}, {"top_eV": 2.07, "neighbours_at_the_top_Å": "B 2.36, N 2.40, N 2.58", "next_site_eV": 2.0, "neighbours_there_Å": "N 2.35, B 2.38, N 2.42, B 2.68", "guest_moves_Å": 1.0, "film's_largest_move_Å": 0.3}], "film's_bonds_changed_at_the_end": {"made": {"B–N": 1}}, "lasting_change_in_the_film_eV": -0.17}}, "cell 3": {"search": "7 paths that a learned potential proposed, 424 pulls (62 of them drawing together atoms of the film that had lost a bond) and 10 bands met 130 sites and 34 converged saddles, in 23,612 force calls, of which the last 7,185 gained little or nothing.", "r²SCAN": {"lowest_site": {"film's_bonds_changed": {"broken": {"B–N": 10}, "made": {"B–N": 13, "B–B": 1}}, "neighbours_Å": "N 2.10, N 2.24, N 2.53, N 2.60, B 2.79", "guest's_Bader_charge_e": 1.33, "cell's_moment_μB": 1.0, "film's_strain_energy_eV": -3.39, "atoms_within_3.6_Å_of_the_guest_xyz": "N 1.97 -0.10 -0.74; N -0.58 -2.11 -0.47; N 0.30 -1.72 1.83; B 2.17 1.30 -0.43; N 1.69 1.73 0.96; B -0.69 -2.37 0.99; B -1.09 1.73 -1.90; B -1.76 2.29 0.53; N 0.26 2.14 -2.14; B 2.96 -0.71 0.08; B -2.04 -2.12 -0.89; N -0.69 2.64 1.55; N -2.79 -0.96 -1.22; B 0.77 2.72 1.56; B 0.03 -2.82 -1.60; B -0.31 -1.17 3.02; N -1.84 2.53 -0.93; N -1.68 0.74 -2.83; N 0.39 -2.11 -2.76; N -2.95 1.67 1.03; B 2.85 1.27 1.75; B -2.77 0.78 2.14"}, "highest_top": {"distance_from_the_lowest_site_Å": 3.6, "film's_bonds_changed_since_then": "none", "neighbours_Å": "N 2.10, B 2.48, N 2.64", "guest's_Bader_charge_e": 0.88, "cell's_moment_μB": 1.0, "guest's_Hirshfeld_moment_μB": 0.43, "film's_strain_energy_eV": -3.89, "atoms_within_3.6_Å_of_the_guest_xyz": "N -1.64 -0.79 1.05; B 1.19 1.47 -1.59; N 1.59 2.10 -0.19; B -0.89 -1.87 1.68; N -0.07 -2.71 0.75; B -2.34 -1.66 0.10; B 0.39 2.86 0.27; N 1.92 0.33 -2.16; N -0.04 2.51 1.62; N -1.71 -2.21 -1.05; B -0.49 -2.87 -0.71; N 0.03 1.88 -2.37; B 1.35 -2.68 1.01; B 2.54 1.85 0.91; B -0.93 2.71 -1.67; B -2.67 2.00 -0.24; B -3.18 -0.22 1.10; N 3.24 -0.87 0.41; B -1.43 2.35 1.96; B 1.16 -0.69 -3.12; N -3.37 0.76 -0.08; B 0.93 2.18 2.65"}, "hops": [{"top_eV": 2.9, "neighbours_at_the_top_Å": "N 2.10, B 2.48, N 2.64", "next_site_eV": 2.55, "neighbours_there_Å": "N 2.19, N 2.54, B 2.54, N 2.63", "guest_moves_Å": 4.4, "film's_largest_move_Å": 0.5, "lesser_sites_passed": 1}, {"top_eV": 2.84, "neighbours_at_the_top_Å": "N 2.18, B 2.40, B 2.79, B 2.79", "next_site_eV": 0.21, "neighbours_there_Å": "N 2.09, N 2.42, B 2.54, B 2.57", "guest_moves_Å": 4.3, "film's_largest_move_Å": 0.4, "lesser_sites_passed": 2}, {"top_eV": 1.02, "neighbours_at_the_top_Å": "N 2.03, N 2.22, N 2.35, N 2.66, B 2.70", "next_site_eV": 0.0, "neighbours_there_Å": "N 2.10, N 2.24, N 2.53, N 2.60, B 2.79", "guest_moves_Å": 3.4, "film's_largest_move_Å": 0.4, "lesser_sites_passed": 2}], "film's_bonds_changed_at_the_end": "none", "lasting_change_in_the_film_eV": 0.0}}}, "doubts": ["Some of these results are doubtful; see the notes after them."], "notes_on_the_results": {"doubts": ["In cell 1 the guest leaves the film damaged, so a lower way probably exists, which may be a collective one.", "At the lowest site in cell 3, in r²SCAN, r²SCAN+rVV10 and PBEsol, an electron lies in the film, away from the guest.", "At the lowest site in cell 3, in HSE06 and DD-PBE0, much of the spin lies in the film, away from the guest."]}, "run_times": ["further relaxations at one charge, in r²SCAN at the searches' cutoff, in our DFT code, 3 runs (133 atoms): 916 to 2,731 s each on 16 vCPUs (Intel Xeon, Intel Xeon 6975P-C).", "a stretch of the search for hops, in r²SCAN at the searches' cutoff, in our DFT code, 6 runs (133 atoms): 509 to 2,740 s each on one H100.", "searches for saddles and their ends with a learned potential, and not DFT, 6 runs (133 atoms): 209 to 412 s each on one shared H100.", "saddles from proposed paths, in r²SCAN at the searches' cutoff, in our DFT code, 3 runs (133 atoms): 165 to 341 s each on one H100.", "bands that could complete a lower chain, in r²SCAN at the searches' cutoff, in our DFT code (133 atoms): 104 s on one H100.", "single points in r²SCAN, with the search for lower states, in our DFT code, 10 runs (132 to 133 atoms): 114 to 1,130 s each on 8 vCPUs (AMD EPYC, Intel Xeon).", "single points in r²SCAN, then r²SCAN+rVV10, then PBEsol, with the search for lower states, in our DFT code, 8 runs (133 atoms): 124 to 630 s each on 8 vCPUs (AMD EPYC, Intel Xeon).", "single points in HSE06, then DD-PBE0, with the search for lower states, in our DFT code, 8 runs (133 atoms): 20 to 51 s each on one H100.", "relaxations of the film with the guest taken out, in r²SCAN at the searches' cutoff, in our DFT code, 3 runs (132 atoms): 578 to 775 s each on 4 vCPUs (Intel Xeon)."]}